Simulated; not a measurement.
{"formula": "Y6WBi2", "space_group": "P-62m", "property": "magnetic ground state among collinear orders", "method": {"name": "r²SCAN+rVV10", "program": "dft", "known_error": "On metals with no moment on V to Ni or in an f shell in our tests, it told rightly whether a magnet has a net moment or is an antiferromagnet in 4 of 7, gave moments to 7 of 18 that have no magnetic order, and made weak magnets' moments several times too large. Its competing phases and elements may have used any of our builds. Put on one zero, their energies agreed within 0.13 meV per atom in nine of ten, but about one magnetic run in fifty ended in another state."}, "notes": ["The moments are spins alone, and a site's is that within a sphere whose radius is about 0.4 of its atom's shortest bond.", "A label such as Y1 counts that element's sites, in the structure's order.", "The values with spin–orbit coupling rest on a further run, with no atom moved and the spins started along c. All the others leave it out.", "The magnetic orders were compared without spin–orbit coupling, which is strong on W, and can change which is lowest."], "caution": "Some of these results are doubtful; see the notes after them.", "structure": {"cell": {"a": 8.228, "c": 4.406}, "sites": [["Y", "3f", 0.3943, 0, 0], ["Y", "3g", 0.7633, 0, 0.5], ["W", "1a", 0, 0, 0], ["Bi", "2d", "1/3", "2/3", 0.5]], "relaxed_in": "r²SCAN+rVV10", "starting_structure": "a calculated one from the Alexandria database"}, "values": {"magnetic_order": "ferrimagnetic", "kind_of_order_is_decided_in_this_method": true, "net_moment_μB_per_formula_unit": 0.66, "magnetisation_T": 0.03, "site_moments_μB": {"Y1": 0.1, "Y2": 0.06, "W": -0.44}, "spin_polarisation_at_fermi_level_percent": -11, "with_spin_orbit": {"sizes_of_spin_moments_μB": {"W": 0.44}, "net_spin_moment_μB_per_formula_unit": 0.7}, "without_it_on_the_same_k_points": {"sizes_of_spin_moments_μB": {"W": 0.43}, "net_spin_moment_μB_per_formula_unit": 0.64}, "list_of_orders": [{"order": "parallel spins on W", "energy_meV_per_magnetic_atom": 0}, {"order": "no moments", "energy_meV_per_magnetic_atom": 4.8}]}, "ground_state": {"method": "r²SCAN+rVV10", "program": "dft", "energy_above_hull_meV_per_atom": 73}, "notes_on_the_results": {"notes": ["By their coarse meshes of k-points, the list's energies can be several meV off.", "The polarisation is averaged over about 0.1 eV, and is negative since it favours the minority spin.", "The largest moments, on W, are outweighed by an opposed spin that is spread over the other atoms and between them. DFT often gives a metal weak moments that the real one lacks, so this one's may not be real.", "This is the lowest state found from six collinear starts. The list's distances and energies, per W, are from rougher runs with fewer k-points, on the structure relaxed from parallel spins. With the two compared states relaxed and with the full k-points, the best other state whose large spins aren't parallel lies 6.1 meV per W higher."]}}